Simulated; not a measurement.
{"formula": "InSb", "space_group": "F-43m", "property": "a dopant's or impurity's charge states, levels and formation energy", "of": {"defect": "interstitial W"}, "series": ["Guests between the atoms in InSb (F-43m)", "W between the atoms in different crystals"], "results": {"r²SCAN+rVV10": {"method": {"name": "r²SCAN+rVV10 supercell at one k-point, searched from several starting structures in PBEsol, corrected for its size, and set against HSE06's band edges", "program": "VASP 6.6.1 for the supercells and the alignment of the band edges, and our DFT code for the host's permittivities, gap in HSE06 and competing phases, with our own scripts for the search, the relaxations and the size correction", "known_error": "As it's run here, against 10 measured levels of interstitials (all in Si or Ge), this method was 0.08 eV off on average, or 7% of the gap (18% at worst), where guessing mid-gap is 27% off. Any that it didn't find in the gap (2) count as at its edge. That passed our mark. As it's run here, against 33 measured levels of 4d and 5d metals on a site (21 in Si or Ge), this method was 0.18 eV off on average, or 14% of the gap (35% at worst), and mostly too high, where guessing mid-gap is 26% off. Any that it didn't find in the gap (5) count as at its edge. That passed our mark. For impurities of all sorts it missed our pass mark in Ge, since it lacked over a fifth of the levels and it often mistook the change from one guest to another: 29 levels were 24% of the gap off on average, and mostly too high. The tests of the method as it's run here weren't blind: the calculation, and our rules for which values count, were refined after results on those cases had been seen, though nothing was fitted to them. Formation energies were checked only for 8 interstitial 3d metals in Si, and were 0.43 eV (16%) from measured ones on average, and mostly too low.", "formation_energies": "They are VASP's, and aren't shifted to our DFT code's, since no repeat in that code gave one. Only one of the host's elements is set by our DFT code's formation energy of the host. VASP's PAW files here are lighter, and on 247 binary compounds such files' formation energies differed from our DFT code's by 2% on average, but by up to 0.6 eV an ion in oxides."}, "values": {"stable_charges": null, "transition_levels": null, "formation_energy_with_fermi_level_at_valence_band_top_eV": null, "formation_energy_with_fermi_level_in_mid_gap_eV": null}}, "HSE06": {"method": {"name": "HSE06 supercell at one k-point, with the atoms relaxed from where r²SCAN+rVV10 left them after a search in PBEsol, and also from where the other hybrid did, and corrected for its size", "program": "Our DFT code, after the semilocal runs in VASP 6.6.1, with our own scripts for the search, the relaxations and the size correction", "known_error": "As it's run here, against 9 measured levels of interstitials (all in Si or Ge), this method was 0.13 eV off on average, or 12% of the gap (28% at worst), where guessing mid-gap is 26% off. Any that it didn't find in the gap (2) count as at its edge. That missed our pass mark, since it lacked over a fifth of the levels. It gave no value for 1 more. As it's run here, against 33 measured levels of 4d and 5d metals on a site (21 in Si or Ge), this method was 0.12 eV off on average, or 10% of the gap (32% at worst), and mostly too high, where guessing mid-gap is 26% off. Any that it didn't find in the gap (6) count as at its edge. That passed our mark. For impurities of all sorts it missed our pass mark in Ge, since it lacked over a fifth of the levels and it often mistook the change from one guest to another: 30 levels were 24% of the gap off on average, and mostly too high. The tests of the method as it's run here weren't blind: the calculation, and our rules for which values count, were refined after results on those cases had been seen, though nothing was fitted to them."}, "values": {"stable_charges": null, "transition_levels": null}}, "DD-RSH-CAM": {"method": {"name": "DD-RSH-CAM supercell at one k-point, with the atoms relaxed from where r²SCAN+rVV10 left them after a search in PBEsol, and also from where the other hybrid did, and corrected for its size", "program": "Our DFT code, after the semilocal runs in VASP 6.6.1, with our own scripts for the search, the relaxations and the size correction", "known_error": "As it's run here, against 9 measured levels of interstitials (all in Si or Ge), this method was 0.23 eV off on average, or 20% of the gap (54% at worst), and mostly too high, where guessing mid-gap is 26% off. Any that it didn't find in the gap (2) count as at its edge. That missed our pass mark, since it lacked over a fifth of the levels. It gave no value for 1 more. As it's run here, against 31 measured levels of 4d and 5d metals on a site (21 in Si or Ge), this method was 0.17 eV off on average, or 13% of the gap (32% at worst), and mostly too high, where guessing mid-gap is 25% off. Any that it didn't find in the gap (6) count as at its edge. That passed our mark. It gave no value for 2 more. For impurities of all sorts it missed our pass mark in Ge, since it lacked over a fifth of the levels and it often mistook the change from one guest to another: 30 levels were 23% of the gap off on average, and mostly too high. The tests of the method as it's run here weren't blind: the calculation, and our rules for which values count, were refined after results on those cases had been seen, though nothing was fitted to them."}, "values": {"stable_charges": null, "transition_levels": null}}}, "explaining_quantities": {"about": "These are for the first supercell, and the charges that came out stable, except those whose energy is only an estimate. Each functional relaxes from the last one's structure, and stops once it's predicted to gain under 8 meV more (16 in r²SCAN, after its first step), so distances may be a few hundredths of an Å off its own minimum, or still the last one's. One k-point can split bonds that should be equal, by as much as 6% for a soft centre in a narrow gap, and so a splitting of that size doesn't show a real distortion. A guest's move off its site may be false too. Orbitals are Kohn–Sham ones at the supercell's one k-point, which misses the band edges, and count from that functional's own valence-band top with no correction for the cell's charge, so they aren't transition levels. The nearest atoms needn't all be bonded.", "host_band_edges_on_r²SCAN+rVV10's_structure_with_the_mean_potentials_aligned": {"r²SCAN+rVV10": {"valence_band_top_eV": 0.0, "conduction_band_bottom_eV": 0.11}, "HSE06": {"valence_band_top_eV": -0.2, "conduction_band_bottom_eV": 0.16}}, "r²SCAN+rVV10": {"moments_and_shares": "within VASP's atomic spheres", "by_charge": {"+3": {"is_settled": false, "nearest_atoms_Å": {"Sb": [2.74, 2.74, 2.79, 2.81], "In": [3.18, 3.29, 3.31, 3.35, 3.37]}, "largest_move_of_a_host_atom_Å": 0.41, "the_cell's_moment_μB": 3, "moment_on_the_guest_μB": 2.34, "highest_filled_orbital": {"eV": -0.09, "percent_on_the_guest": 56}, "lowest_empty_orbital": {"percent_on_the_guest": 46}}, "+2": {"is_settled": false, "nearest_atoms_Å": {"In": [2.93, 2.95, 3.04, 3.12], "Sb": [2.99, 3.03, 3.03, 3.1, 3.14]}, "largest_move_of_a_host_atom_Å": 0.47, "the_cell's_moment_μB": 4, "moment_on_the_guest_μB": 2.8, "highest_filled_orbital": {"eV": -0.03, "percent_on_the_guest": 44}, "lowest_empty_orbital": {"eV": 0.76, "percent_on_the_guest": 47}}}}, "HSE06": {"moments_and_shares": "Hirshfeld's and Voronoi's, in our DFT code", "by_charge": {"+2": {"is_settled": false, "nearest_atoms_Å": {"Sb": [2.79, 2.8, 2.83, 2.93], "In": [3.03, 3.24, 3.25, 3.4, 3.43]}, "largest_move_of_a_host_atom_Å": 0.27, "the_cell's_moment_μB": 4, "moment_on_the_guest_μB": 2.82, "highest_filled_orbital": {"eV": 0.0, "percent_on_the_guest": 25}, "lowest_empty_orbital": {"eV": 0.86, "percent_on_the_guest": 33}}, "+1": {"is_settled": false, "nearest_atoms_Å": {"In": [2.72, 3.05, 3.05], "Sb": [2.75, 2.76, 2.77]}, "largest_move_of_a_host_atom_Å": 0.29, "the_cell's_moment_μB": 3, "moment_on_the_guest_μB": 2.52, "highest_filled_orbital": {"eV": 0.25, "percent_on_the_guest": 23}, "lowest_empty_orbital": {"eV": 1.31, "percent_on_the_guest": 30}}}}, "DD-RSH-CAM": {"moments_and_shares": "Hirshfeld's and Voronoi's, in our DFT code", "by_charge": {"+2": {"is_settled": false, "nearest_atoms_Å": {"Sb": [2.79, 2.79, 2.89, 2.91], "In": [3.07, 3.3, 3.31, 3.32, 3.33]}, "the_cell's_moment_μB": 4, "moment_on_the_guest_μB": 2.93, "highest_filled_orbital": {"eV": -0.06, "percent_on_the_guest": 24}, "lowest_empty_orbital": {"eV": 0.8, "percent_on_the_guest": 30}}, "+1": {"is_settled": false, "nearest_atoms_Å": {"In": [2.72, 3.06, 3.06], "Sb": [2.76, 2.76, 2.77]}, "the_cell's_moment_μB": 3, "moment_on_the_guest_μB": 2.6, "highest_filled_orbital": {"eV": 0.3, "percent_on_the_guest": 23}, "lowest_empty_orbital": {"eV": 1.25, "percent_on_the_guest": 28}}}}}, "structure": {"host": {"relaxed_in": "r²SCAN+rVV10", "relaxed_by": "our DFT code", "cell": {"a": 6.521}, "sites": [["In", "4a", 0, 0, 0], ["Sb", "4c", 0.25, 0.25, 0.25]], "starting_structure": "a measured one from the Crystallography Open Database"}, "defect_in_r²SCAN+rVV10": {"supercell_vectors_Å": [[9.781, 0.0, -9.781], [0.0, 9.781, -9.781], [9.781, 9.781, 0.0]], "the_16_nearest_atoms_from_the_guest_by_charge_Å": {"+3, not settled": [["Sb", 1.62, 1.41, -1.7], ["Sb", -1.69, 1.42, 1.63], ["Sb", 1.42, -1.93, 1.42], ["Sb", -1.45, -1.9, -1.47], ["In", -0.02, 3.18, -0.02], ["In", 3.28, -0.25, -0.01], ["In", -0.01, -0.23, 3.3], ["In", -3.34, -0.26, -0.03], ["In", -0.03, -0.24, -3.36], ["In", -0.03, -3.92, -0.03], ["Sb", 1.65, 4.68, 1.64], ["Sb", -1.69, 4.67, -1.68], ["Sb", 4.84, 1.38, 1.63], ["Sb", 1.65, 1.38, 4.85], ["Sb", -4.88, 1.37, -1.69], ["Sb", -1.69, 1.38, -4.91]], "+2, not settled": [["In", 1.82, -1.54, -1.71], ["In", -1.72, -1.53, 1.84], ["Sb", 0.03, -2.99, 0.05], ["Sb", 0.09, 0.37, -3.0], ["Sb", -3.0, 0.37, 0.11], ["In", -1.42, 2.28, -1.42], ["Sb", 3.07, 0.39, 0.0], ["In", 1.51, 2.24, 1.55], ["Sb", -0.02, 0.38, 3.12], ["Sb", 0.05, 4.12, 0.08], ["In", -4.74, -1.16, -1.59], ["In", -1.62, -1.16, -4.73], ["In", -1.65, -4.59, -1.62], ["In", 1.71, -4.58, 1.73], ["In", 4.8, -1.16, 1.7], ["In", 1.68, -1.16, 4.85]]}}}, "notes": {"on all the methods": ["Charges from +4 to −4 were calculated, in a supercell of 54 atoms whose images lie 13.8 Å apart. There, at one mean-value k-point, away from Γ, VASP relaxed 44 defect structures with PBEsol, and then, with r²SCAN+rVV10, the best at each charge that the defect held. A relaxation stops, often at its first step in the second functional, once it is predicted to gain under 4 meV more in the first or 8 meV in the second (16 after its first step), and that gain is counted. One that runs out of steps may have up to 50 meV left. The size correction (after Kumagai and Oba) uses a static permittivity of 16.0, from our DFT code's perturbation theory with HSE06. That permittivity may not be converged.", "Only its likeliest places were calculated, so a lower one may have been missed.", "A guest that takes a host atom's site, and leaves that atom between the others, can count as this defect too, but the search often misses such forms. The values aren't compared with those of the two as separate defects, which may cost less.", "Only the nearest neighbours are listed, so longer bonds may be left out.", "Every value leaves out spin–orbit coupling. It is strong in the 5d shell of W, so any level or spin that involves that shell is less sure.", "The host was relaxed with its symmetry kept. On a coarser k-mesh that both codes took, VASP's gap with the supercell's PAW files differs from our DFT code's in HSE06 by +0.021 eV (+5.8%), and in DD-RSH-CAM by +0.098 eV (+22.5%). The conduction-band bottom is set by our DFT code's gap, so depths below it from VASP's cells would change by as much against VASP's own.", "DD-RSH-CAM's share of exact exchange comes from the electronic permittivity in HSE06, since r²SCAN nearly closes the gap, and wasn't made self-consistent. Fitted to the screening in the random-phase approximation on r²SCAN's bands, its inverse range is 1.12 Å⁻¹.", "Spin–orbit coupling closes the host's gap in r²SCAN, or nearly does, and may invert its bands, so that gap's change may understate how far the edges move.", "The search can miss a lower structure. In the quickest 59 settled defects of a random sample, twelve further random starting structures at each charge that they held lowered the least energy at some Fermi level by over 0.1 eV in 8, in r²SCAN's first supercell, and by up to 1.3 eV (26% of that gap). This record's search had no such random structures.", "These energies are the first supercell's alone, at one k-point. ", "To scale any error here, 0.1 eV is 28% of this crystal's gap in HSE06. The tests and other runs of ours that the methods' notes cite mostly used earlier builds of the programs."], "on r²SCAN+rVV10": ["The band edges are HSE06's, by our DFT code, 0.4 eV apart, with the top placed by VASP. Aligned by the mean electrostatic potential, HSE06's valence-band top lies 0.20 eV below r²SCAN+rVV10's, and its conduction-band bottom 0.05 eV above r²SCAN+rVV10's, whose gap is 0.11 eV with the supercell's settings. Spin–orbit coupling is left out, and may narrow that gap by up to a few tenths of an eV. Unless it is said below, a deep level stays put while those edges move, so its depth changes by that edge's shift.", "The defect's levels aren't settled, since at a charge of 0 and −4 a rearrangement reached the far half of the cell. Started from the same rearrangement, the perfect supercell gains nothing that matters in PBEsol, so the rearrangement is the defect's own, and reaches too far for this cell.", "The study goes on without counting those runs of the defect, so none of the numbers below is settled. That leaves no calculated state at a charge of −4, though one there may be stable. It may lie far lower, so any formation energy below may be far too high, and any charge beyond those that were calculated is a guess. As the Fermi level rises through the gap, the defect's charge goes from +3 to +2, then +1, then 0. (+3/+2) lies 0.10 eV above the valence-band top and 0.26 eV below the conduction-band bottom. (+2/+1) isn't settled: at a charge of +1, a further electron may well be held like the one before it, but this method can't show by how much. (+1/0) isn't settled: at a charge of +1, a further electron may well be held like the one before it, but this method can't show by how much. It isn't known whether the defect can turn negative.", "At a charge of +3, with three unpaired electrons and 89% of the atoms' spin on one W, it has 4 Sb at 2.74 to 2.81 Å and 4 In at 3.18 to 3.35 Å. At a charge of +2, with four unpaired electrons and 89% of the atoms' spin on one W, it has 4 In at 2.93 to 3.12 Å and 5 Sb at 2.99 to 3.14 Å.", "Formation energy, not settled: 4.98 eV with the Fermi level in mid-gap (4.52 eV at the valence-band top and 5.33 eV or less at the conduction-band bottom), under the conditions of growth that favour the defect most, with a chemical potential, counted from the element at 0 K, of 0.00 eV for W, in equilibrium with elemental W.", "At a charge of 0, −2 and −4 at least one starting structure didn't settle, or moved atoms too far out for this cell, and is left out. Where W has a partly filled d or f shell, its levels are less sure, since r²SCAN misplaces such a shell. The spin isn't settled, since with one unpaired electron the charge of +3 lies only about 0.13 eV higher than with three; and with two unpaired electrons the charge of +2 lies only about 0.06 eV higher than with four. That near the valence-band top, and at so high a charge, (+3/+2) may not lie in the gap at all, given the error of the correction for the cell's size.", "These further numbers aren't settled. States at a charge of 0 and −4 aren't counted, since a rearrangement reached the far half of the cell. If they are counted, then by r²SCAN+rVV10's own states, at +4, +3, +2, +1, 0, −1, −2, −3 and −4, (+2/+1) lies 0.05 eV inside the conduction band, (+1/0) lies 0.09 eV inside the conduction band, the uncounted state at a charge of 0 misses being stable by 0.14 eV and the uncounted state at a charge of −4 misses being stable by 3.66 eV.", "The chemical potentials rest on energies at 0 K in r²SCAN+rVV10, by our DFT code, of the elements, the host and any competing phases, each relaxed within its symmetry and searched for lower magnetic states in small cells. Those phases were picked from lists of known and predicted crystals by earlier calculations and learned potentials' estimates, so one may have been missed. Unmeasured cells that seem to be only the host with a little of the guest weren't counted."], "on HSE06": ["The defect's levels aren't settled, since at a charge of 0 and −4 a rearrangement reached the far half of the cell. Started from the same rearrangement, the perfect supercell gains nothing that matters in PBEsol, so the rearrangement is the defect's own, and reaches too far for this cell. The study goes on without counting those runs of the defect, so none of the numbers below is settled. That leaves no calculated state at a charge of −4, though one there may be stable. It may lie far lower, so any formation energy below may be far too high, and any charge beyond those that were calculated is a guess.", "Our DFT code then relaxed the perfect cell and 18 of the defect's structures in HSE06, on the same lattice but without dispersion forces. The perfect cell's atoms hardly moved. The valence-band top is the perfect cell's highest level, moved by HSE06's step from its k-point to the true top, and the gap of 0.4 eV is HSE06's by our DFT code. Spin–orbit coupling is left out, and may narrow that gap by up to a few tenths of an eV.", "At each structure's end our DFT code searched for a lower electronic state, with the net spin free. The atoms were held in that search, so it can miss a state that is lower only once they have moved. At a charge of +2 the state that counts is that search's, with four unpaired electrons, and lies 0.33 eV below the state with two unpaired electrons from which the search began, which is part of its gain on relaxing.", "At a charge of +1 the defect was also relaxed from the structure and spin that it has in DD-RSH-CAM, which gave no clearly lower state that it holds tightly.", "As the Fermi level rises through the gap, the defect's charge goes from +2 to +1, then 0. (+2/+1) lies 0.28 eV above the valence-band top and 0.08 eV below the conduction-band bottom. (+1/0) isn't settled: at a charge of 0, a state that holds its electron may be missing. It isn't known whether the defect can turn negative.", "Counting from the valence-band top, the study from r²SCAN+rVV10's energies, in the same gap, has (+3/+2) at 0.10 eV; (+2/+1) not settled; (+1/0) not settled.", "At a charge of +2, with four unpaired electrons and 70% of the atoms' spin on one W, it has 4 Sb at 2.79 to 2.93 Å and 4 In at 3.03 to 3.40 Å. At a charge of +1, with three unpaired electrons and 82% of the atoms' spin on one W, it has 3 In at 2.72 to 3.05 Å and 3 Sb at 2.76 Å.", "The defect's own relaxation in HSE06 gained 0.01 eV at +4, 0.03 eV at +3, 0.37 eV at +2, 0.36 eV at +1, 0.06 eV at 0, 0.05 eV at −1, 0.04 eV at −2 and 0.11 eV at −3.", "At a charge of 0, −2 and −4 at least one starting structure didn't settle, or moved atoms too far out for this cell, and is left out. Where W has a partly filled d or f shell, its levels are less sure, since its starting structures and spins come from semilocal functionals, and a hybrid too can misplace such a shell. That near the valence-band top, and at so high a charge, (+2/+1) may not lie in the gap at all, given the error of the correction for the cell's size.", "These further numbers aren't settled. States at a charge of 0 and −4 aren't counted, since a rearrangement reached the far half of the cell before the hybrid's own relaxation. If they are counted, then by HSE06's own states, at +4, +3, +2, +1, 0, −1, −2, −3 and −4, (+1/0) lies 0.51 eV inside the conduction band, the uncounted state at a charge of 0 misses being stable by 0.53 eV and the uncounted state at a charge of −4 misses being stable by 4.26 eV."], "on DD-RSH-CAM": ["The defect's levels aren't settled, since at a charge of 0 and −4 a rearrangement reached the far half of the cell. Started from the same rearrangement, the perfect supercell gains nothing that matters in PBEsol, so the rearrangement is the defect's own, and reaches too far for this cell. The study goes on without counting those runs of the defect, so none of the numbers below is settled. That leaves no calculated state at a charge of −4, though one there may be stable. It may lie far lower, so any formation energy below may be far too high, and any charge beyond those that were calculated is a guess.", "Our DFT code then relaxed the perfect cell and 18 of the defect's structures in DD-RSH-CAM, on the same lattice but without dispersion forces. The perfect cell's atoms hardly moved. The valence-band top is the perfect cell's highest level, moved by DD-RSH-CAM's step from its k-point to the true top, and the gap of 0.4 eV is DD-RSH-CAM's by our DFT code. Spin–orbit coupling is left out, and may narrow that gap by up to a few tenths of an eV. DD-RSH-CAM's share of exact exchange falls from 100% at short range to 7% at long range, which is the inverse of the crystal's electronic permittivity, and is half way between at 0.4 Å.", "At each structure's end our DFT code searched for a lower electronic state, with the net spin free. The atoms were held in that search, so it can miss a state that is lower only once they have moved. At a charge of +2 the state that counts is that search's, with four unpaired electrons, and lies 0.69 eV below the state with no net spin from which the search began, which is part of its gain on relaxing.", "At a charge of +1 the defect was also relaxed from the structure and spin that it has in HSE06, which gave the state that counts, whose gain on relaxing is from there.", "As the Fermi level rises through the gap, the defect's charge goes from +2 to +1, then 0. (+2/+1) lies 0.39 eV above the valence-band top and 0.04 eV below the conduction-band bottom. (+1/0) isn't settled: at a charge of 0, a state that holds its electron may be missing. It isn't known whether the defect can turn negative.", "Counting from the valence-band top, the study from r²SCAN+rVV10's energies, in HSE06's gap of 0.4 eV, has (+3/+2) at 0.10 eV; (+2/+1) not settled; (+1/0) not settled. That puts (+3/+2) 0.26 eV below HSE06's conduction-band bottom.", "At a charge of +2, with four unpaired electrons and 72% of the atoms' spin on one W, it has 4 Sb at 2.79 to 2.91 Å and 5 In at 3.07 to 3.33 Å. At a charge of +1, with three unpaired electrons and 84% of the atoms' spin on one W, it has 3 In at 2.72 to 3.06 Å and 3 Sb at 2.76 Å.", "The defect's own relaxation in DD-RSH-CAM gained 0.01 eV at +4, 0.03 eV at +3, 0.70 eV at +2, 0.01 eV at +1, 0.05 eV at 0, 0.04 eV at −1, 0.02 eV at −2 and 0.07 eV at −3.", "At a charge of 0, −2 and −4 at least one starting structure didn't settle, or moved atoms too far out for this cell, and is left out. Where W has a partly filled d or f shell, its levels are less sure, since its starting structures and spins come from semilocal functionals, and a hybrid too can misplace such a shell.", "These further numbers aren't settled. States at a charge of 0 and −4 aren't counted, since a rearrangement reached the far half of the cell before the hybrid's own relaxation. If they are counted, then by DD-RSH-CAM's own states, at +4, +3, +2, +1, 0, −1, −2, −3 and −4, (+1/0) lies 0.35 eV inside the conduction band, the uncounted state at a charge of 0 misses being stable by 0.42 eV and the uncounted state at a charge of −4 misses being stable by 3.67 eV."]}, "run_times": ["HSE06 single point, with a search for lower states, in our DFT code (54 atoms): 862 s on 8 vCPUs (Intel Xeon).", "HSE06 relaxation, with a search for lower states, in our DFT code, 20 runs (54 to 55 atoms): 262 to 3,577 s each on 8 vCPUs (AMD EPYC, Intel Xeon).", "HSE06 band edges of the host in our DFT code (2 atoms): 27 s on 16 vCPUs (Intel Xeon).", "DD-RSH-CAM single point, with a search for lower states, in our DFT code (54 atoms): 407 s on 8 vCPUs (Intel Xeon).", "DD-RSH-CAM relaxation, with a search for lower states, in our DFT code, 20 runs (54 to 55 atoms): 321 to 5,059 s each on 8 vCPUs (AMD EPYC, Intel Xeon).", "DD-RSH-CAM band edges of the host in our DFT code (2 atoms): 105 s on 16 vCPUs (Intel Xeon)."]}